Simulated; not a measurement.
{"formula": "Rb4HgS3", "space_group": "Cc", "property": "orbital make-up of the electronic states", "method": {"name": "r²SCAN+rVV10, with Löwdin's projections of the states", "program": "our DFT code", "known_error": "In our tests on 61 crystals, our DFT code and VASP agreed within 0.05 eV on a centre and 1 point on a share nine times in ten, but another choice of orbitals often changes a share by 10 to 60% of itself, and typically moves a centre by 0.1 eV, or by 0.3 for an early metal's d and 0.7 for a metal's p."}, "notes": ["Our DFT code projects the states on free atoms' orbitals, made orthogonal by Löwdin's method, and our own script averages over energy, so counts and shares are approximate.", "A shell's centre is the mean energy of the middle 80% of its filled states, over all its element's atoms, and its marks are the means around their 10% and 90% points. Its count includes its share of the bonds, so a formally empty shell has one too.", "Energies are from the valence-band top, and states are counted down to −17 eV. A shell may have gaps between its marks, so its centre is a mean and needn't be a level. Weight in a distant band can pull a mark far out, and the centre too.", "The shares of the highest filled and the lowest empty state are means over any states that are degenerate with them. Those within 0.3 eV can differ, since a flatter band nearby can outweigh that state.", "These states are calculated without spin–orbit coupling, which would split Hg 5d and Rb 4p.", "The remaining notes are on the crystal's structure and ground state.", "The gap in r²SCAN+rVV10 is typically 20 to 30% too narrow, by our tests."], "caution": "Some of these results are doubtful; see the notes after them.", "structure": {"cell": {"a": 15.016, "b": 8.506, "c": 9.653, "beta": 119.38}, "sites": [["Rb", "4a", 0, 0.2616, 0], ["Rb", "4a", 0.0993, 0.2724, 0.5286], ["Rb", "4a", 0.2908, 0.2363, 0.0215], ["Rb", "4a", 0.3568, 0.3959, 0.6874], ["Hg", "4a", 0.2239, 0.102, 0.3052], ["S", "4a", 0.0722, -0.0427, 0.2836], ["S", "4a", 0.2247, 0.3976, 0.3017], ["S", "4a", 0.3598, 0.0507, 0.7884]], "relaxed_in": "r²SCAN+rVV10", "starting_structure": "a calculated one from the Alexandria database"}, "values": {"filled_shells": {"Rb 4p": {"electrons_per_atom": 6.0, "centre_eV": -10.57, "lower_mark_eV": -11.2, "upper_mark_eV": -10.2}, "Hg 5d": {"electrons_per_atom": 9.9, "centre_eV": -5.99, "lower_mark_eV": -6.2, "upper_mark_eV": -5.5}, "S 3p": {"electrons_per_atom": 5.3, "centre_eV": -0.71, "lower_mark_eV": -2.7, "upper_mark_eV": -0.1}}, "shares_within_0.3_eV_of_the_valence_band_top_percent": {"S 3p": 90, "Hg 5d": 5, "the rest": 6}, "shares_within_0.3_eV_of_the_conduction_band_bottom_percent": {"S 3p": 21, "Hg 5d": 1, "the rest": 77}, "shares_of_the_highest_filled_state_percent": {"S 3p": 91, "Hg 5d": 6, "the rest": 3}, "shares_of_the_lowest_empty_state_percent": {"S 3p": 16, "Hg 5d": 1, "the rest": 83}}, "ground_state": {"method": "r²SCAN+rVV10", "program": "our DFT code", "energy_above_hull_meV_per_atom": 52, "magnetic_order": "none"}, "notes_on_the_results": {"notes": ["The highest energy at which Rb 4p holds most of the states is −9.90 eV, and the next band begins 3.80 eV above that.", "The rest of the states lies in shells that aren't named, such as most elements' outer s, or in no orbital, as between the atoms. At the conduction-band bottom it is so large that the named shells are a poor description. Most metals' empty p shells aren't projected on, so their neighbours' counts and shares take in part of that weight.", "The remaining notes are on the crystal's structure and ground state.", "The crystal's relaxation moved far from the starting structure."]}, "run_times": {"this_property": ["Our DFT code, r²SCAN+rVV10 single point with density of states (16 atoms, 48 k-points, 567-point k-mesh for the density of states): 3.2 min on 16 vCPUs (Intel Xeon)."]}}